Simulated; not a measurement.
{"formula": "Zn5In2S8", "space_group": "I-4m2", "property": "Seebeck coefficient against doping and temperature", "of": {"carriers": "holes"}, "method": {"name": "Boltzmann equation at a constant relaxation time, on r²SCAN's bands with spin–orbit coupling", "program": "The DFT code and BoltzTraP2 26.3.1", "known_error": "In our only tests with gaps over 1 eV in r²SCAN, on three oxides and TiCoSb, whose gaps reach 2.2 eV, it fell short of all 14 measured coefficients, typically by a third."}, "notes": ["BoltzTraP2 interpolated the bands from 99 k-points that symmetry leaves distinct, and misses further points near the edges by about 1 meV.", "Each mass is that of one parabolic band with as many holes and the same conductivity or Seebeck coefficient.", "The values without an axis are for grains of all orientations side by side.", "While one sign of carrier conducts, the coefficient depends on how the relaxation time changes with energy, and not on its length. The second set of values has scattering in proportion to the density of states, which in doped crystals missed measurements by more, nearly always falling short, and sometimes had the wrong sign.", "The highest power factor is sought among the dopings of 10¹⁷ to 10²¹ per cm³ that give the coefficient the carriers' own sign, and leave the Fermi level within 0.5 eV of the gap.", "Doping only moves the Fermi level in the static crystal's bands, which is crude at 10²¹ per cm³. Phonon drag and polarons are left out, and whether the crystal can be so doped or so heated isn't calculated.", "The remaining notes are on the crystal's structure and ground state.", "The gap in r²SCAN is typically 20 to 30% too narrow, by our tests."], "structure": {"cell": {"a": 7.689, "c": 10.97}, "sites": [["Zn", "2a", 0, 0, 0], ["Zn", "8h", 0.2386, 0.7386, 0.25], ["In", "4f", 0, 0.5, 0.0112], ["S", "8i", 0.2282, 0, 0.6255], ["S", "8i", 0.2428, 0, 0.1299]], "relaxed_in": "r²SCAN", "starting_structure": "a calculated one, made by putting other elements into a structure from the Materials Project or the Crystallography Open Database and relaxing it with the learned potential PET-OMat"}, "values": {"net_doping_per_cm3": [1e+18, 1e+19, 1e+20, 1e+21], "seebeck_coefficient_microvolt_per_K": {"300 K": [597, 402, 227, 90], "600 K": [717, 519, 324, 145], "900 K": [763, 564, 367, 175]}, "seebeck_coefficient_with_scattering_by_density_of_states_microvolt_per_K": {"300 K": [463, 271, 122, 47], "600 K": [614, 417, 231, 89], "900 K": [690, 492, 298, 130]}, "seebeck_coefficient_by_axis_microvolt_per_K": {"a": {"300 K": [605, 409, 230, 89], "600 K": [718, 520, 325, 144], "900 K": [764, 565, 368, 175]}, "c": {"300 K": [583, 390, 222, 92], "600 K": [715, 517, 323, 145], "900 K": [762, 563, 366, 174]}}, "conductivity_over_relaxation_time_1e18_per_ohm_m_s": {"300 K": [0.023, 0.22, 2.2, 20], "600 K": [0.02, 0.2, 2.0, 18], "900 K": [0.017, 0.17, 1.7, 16]}, "conductivity_over_relaxation_time_by_axis_1e18_per_ohm_m_s": {"a": {"300 K": [0.022, 0.22, 2.1, 20], "600 K": [0.019, 0.19, 1.9, 18], "900 K": [0.017, 0.17, 1.7, 15]}, "c": {"300 K": [0.025, 0.24, 2.2, 20], "600 K": [0.02, 0.2, 2.0, 18], "900 K": [0.017, 0.17, 1.7, 16]}}, "fermi_level_below_the_valence_band_top_eV": {"300 K": [-0.1, -0.04, 0.03, 0.14], "600 K": [-0.28, -0.16, -0.04, 0.12], "900 K": [-0.49, -0.31, -0.12, 0.08]}, "conductivity_mass_in_electron_masses": {"300 K": [1.2, 1.3, 1.3, 1.4], "600 K": [1.4, 1.4, 1.4, 1.6], "900 K": [1.7, 1.7, 1.7, 1.8]}, "seebeck_mass_in_electron_masses": {"300 K": [2.2, 2.3, 2.6, 3.2], "600 K": [2.8, 2.8, 2.9, 2.9], "900 K": [2.7, 2.7, 2.7, 2.6]}, "highest_power_factor_over_relaxation_time_1e10_W_per_m_K2_s": {"300 K": 17, "600 K": 38, "900 K": 47}, "doping_at_that_power_factor_per_cm3": {"300 K": 6e+20, "600 K": 8e+20, "900 K": 9e+20}, "seebeck_coefficient_at_that_power_factor_microvolt_per_K": {"300 K": 115, "600 K": 159, "900 K": 181}, "gap_of_these_bands_eV": 2.0}, "ground_state": {"method": "r²SCAN", "program": "dft", "energy_above_hull_meV_per_atom": 27, "magnetic_order": "none"}, "notes_on_the_results": {"notes": ["The bands have a gap of 2.00 eV, against a gap of 2.01 eV without spin–orbit coupling.", "Within 0.3 eV of their top, the valence bands have maxima at Γ (one valley), at Γ (one valley, 0.05 eV lower) and at Γ (one valley, 0.09 eV lower)."]}, "run_times": {"this_property": ["r²SCAN+SOC single point with band energies, 3 runs (15 atoms, 3×3×3 k-mesh): from 16 s (bands at 18 k-points) to 41 s (bands at 60 k-points) on 16 vCPUs, summing to 97 s.", "BoltzTraP2, band interpolation and Boltzmann transport (15 atoms, 22 bands, 99 irreducible k-points): 5 s on 4 vCPUs (AMD EPYC).", "BoltzTraP2, band interpolation and search for valleys (15 atoms, 22 bands, 99 irreducible k-points): 3 s on 4 vCPUs (AMD EPYC).", "Together these used 26 vCPU-minutes."]}}